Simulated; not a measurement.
{"material": "amorphous Tb₂O₃ on monolayer WS₂", "family": "amorphous insulators on monolayer channels", "design": {"channel": "WS2", "host": "Tb", "guest": null, "share": 0.3, "nitrogen": 0}, "what": "one periodic stack of amorphous Tb₂O₃ and monolayer WS₂, with two interfaces", "formula": "Tb42W12H8O67S24", "method": "A stack is periodic, with one perfect trigonal prismatic sheet of 12 formula units between the two faces of a film of the insulator. The film was melted and quenched alone by the learned potential PET-MAD, with every mass set to 25 u, and four hydrogens on each face, which extra anions balance (two H₂O in an oxide). Restraints kept it within 21 Å, the anions apart, and each hydrogen on an anion near its face. That potential, with D3's dispersion, laid the sheet on the film and set the stack's height. Then r²SCAN+rVV10 relaxed its atoms for up to about eight steps at Γ, and r²SCAN at one other k-point lined up the sheet and the film's middle by the potentials at their atoms. The insulator's edges are medians over 6 cells of the glass alone, which PET-MAD quenched and r²SCAN relaxed. They are from PBE0 with 1/ε∞ of exact exchange, in one snapshot of PET-MAD's zero-point and 300 K vibrations. The sheet is cut from the 2H crystal, as r²SCAN+rVV10 relaxes that. Its edges are the free sheet's in HSE06, each moved as spin–orbit coupling moves r²SCAN's. The code is our DFT code, but for the crystal, the spin–orbit shifts and the glass's ε∞, which are VASP's.", "check_against_measurements": {"summary": "This method failed its check, against 20 barriers for holes by photoemission on MoS₂ and WS₂ of one or more layers. A change of insulator was 1.31 eV off (root mean square), where 0.5 was allowed and predicting no change gives 1.28. The values were 1.0 eV off, and the worst, one each of TiO₂ and ZnO, 2.5 eV. Three changes of channel on silica were 0.95 eV off, against 0.57. Six conduction edges by internal photoemission were from 0.4 eV too low to 1.4 eV too high. These figures are from before hydrogen was tethered to the anions in the melt. The channel's gap, which the barrier for electrons subtracts, is unchecked, as are the density, the permittivity and the bonds.", "properties": {}}, "known_limit": "Where our DFT code holds a lanthanide's 4f shell in the core, it uses pslibrary's PAW files with an added f projector. That projector was set by agreement with VASP, so a repeat in VASP isn't wholly independent.", "caveats": ["The barriers rest on the dipoles of the film's faces, which the potential and the assumed amount of hydrogen set, and the standard errors leave that out. The potential feels no long-range field, and nothing keeps a film unpolarised. So a stack's barriers are for the film's middle, between faces whose own can differ by 2 eV. An insulator that is grown on a sheet may meet it quite differently, and its screening of the sheet's gap isn't included.", "A stack has a gap if r²SCAN gives it over 0.3 eV at its one k-point. The others are averaged in, and the mean is unsound if they are the majority.", "The learned potential treated Tb as Y. DFT has Tb with its 4f shell in the core, so the edges leave out any 4f levels.", "By our own rule, a cell is partly crystallised if its cations' strongest Bragg peak is over half a perfect crystal's. Glassy ones have 0.15 to 0.4 of it, and some lie between.", "The hybrid's gaps of these glasses can miss those of real films by about 2 eV either way. Silica's is 9.9 eV against a measured 8.9 (Afanas'ev and Stesmans, 2000).", "The quick quench leaves defects in some films, such as molecules of water, or silicon with under four anions."], "this_stack": {"electron_barrier_ev": 3.151, "hole_barrier_ev": -0.082, "r2scan_gap_at_one_k_point_ev": 1.233}, "mean_of_all_stacks": {"electron_barrier_ev": 2.764, "hole_barrier_ev": 0.304, "percent_with_a_gap": 100.0}, "partly_crystallised": false, "strongest_bragg_peak_of_the_cations": 0.391, "closest_pair_across_without_hydrogen": {"atoms": "S–O", "angstrom": 2.69}, "hydrogens_on_no_anion": 0, "oxygens_with_two_or_more_hydrogens": 0, "quench_ps": 14.1, "structure_from_learned_potential": {"lattice_angstrom": [[10.97, 0.0, 0.0], [-5.485, 9.5, 0.0], [0.0, 0.0, 24.101]], "sites_fractional": [["W", 0.161, 0.6755, 0.0731], ["S", 0.8258, 0.3403, 0.0088], ["S", 0.8273, 0.3457, 0.1378], ["W", 0.3265, 0.009, 0.0743], ["S", 0.9949, 0.6761, 0.0083], ["S", 0.9924, 0.6773, 0.1346], ["W", 0.1597, 0.1752, 0.0735], ["S", 0.8246, 0.8423, 0.0079], ["S", 0.8274, 0.8407, 0.1372], ["W", 0.3247, 0.5079, 0.0741], ["S", 0.9925, 0.1753, 0.009], ["S", 0.9939, 0.1759, 0.1386], ["W", 0.4919, 0.8423, 0.0757], ["S", 0.1595, 0.5081, 0.0087], ["S", 0.1587, 0.5094, 0.1389], ["W", 0.4935, 0.3422, 0.0734], ["S", 0.1619, 0.0104, 0.0081], ["S", 0.1579, 0.0078, 0.1385], ["W", 0.6591, 0.675, 0.0736], ["S", 0.3265, 0.3427, 0.0087], ["S", 0.3266, 0.3417, 0.1379], ["W", 0.8269, 0.0089, 0.074], ["S", 0.4911, 0.677, 0.0114], ["S", 0.4921, 0.6734, 0.1391], ["W", 0.659, 0.1751, 0.0748], ["S", 0.3281, 0.8428, 0.0095], ["S", 0.3228, 0.8409, 0.1397], ["W", 0.8249, 0.509, 0.072], ["S", 0.4938, 0.1746, 0.0094], ["S", 0.4929, 0.1764, 0.1391], ["W", 0.9937, 0.8442, 0.0718], ["S", 0.6585, 0.5095, 0.0075], ["S", 0.6606, 0.51, 0.1378], ["W", 0.9936, 0.3422, 0.0739], ["S", 0.6587, 0.0079, 0.0102], ["S", 0.6608, 0.0085, 0.1398], ["O", 0.2075, 0.1038, 0.7126], ["Tb", 0.105, 0.2198, 0.6739], ["O", 0.8493, 0.2092, 0.2628], ["O", 0.0637, 0.4998, 0.2973], ["O", 0.9131, 0.4271, 0.4155], ["Tb", 0.1279, 0.5728, 0.4496], ["O", 0.5438, 0.6518, 0.8913], ["O", 0.3762, 0.9441, 0.6672], ["Tb", 0.537, 0.7611, 0.5416], ["Tb", 0.7514, 0.5044, 0.3795], ["O", 0.7245, 0.5201, 0.2814], ["O", 0.2514, 0.135, 0.3738], ["Tb", 0.3917, 0.3148, 0.7529], ["O", 0.7955, 0.5459, 0.7815], ["Tb", 0.8438, 0.2148, 0.3702], ["Tb", 0.2266, 0.4472, 0.5588], ["O", 0.0205, 0.4765, 0.5325], ["O", 0.4972, 0.2025, 0.7832], ["O", 0.7861, 0.8677, 0.5298], ["O", 0.1557, 0.8463, 0.7742], ["O", 0.8272, 0.8486, 0.8194], ["O", 0.1126, 0.2307, 0.5203], ["Tb", 0.4127, 0.9739, 0.7675], ["O", 0.1173, 0.8948, 0.584], ["O", 0.7108, 0.2947, 0.3303], ["Tb", 0.1168, 0.1747, 0.4341], ["O", 0.9346, 0.9866, 0.2608], ["Tb", 0.7854, 0.8737, 0.4186], ["Tb", 0.728, 0.9632, 0.2631], ["O", 0.5629, 0.7675, 0.4461], ["Tb", 0.4865, 0.1113, 0.4929], ["O", 0.2289, 0.394, 0.7385], ["O", 0.7863, 0.6064, 0.4589], ["O", 0.7942, 0.5382, 0.5699], ["O", 0.5587, 0.4161, 0.6929], ["O", 0.6208, 0.0591, 0.7262], ["Tb", 0.7968, 0.4101, 0.4962], ["Tb", 0.1507, 0.0999, 0.2952], ["O", 0.1756, 0.1937, 0.8285], ["O", 0.757, 0.7148, 0.3543], ["O", 0.6968, 0.9756, 0.3519], ["Tb", 0.9229, 0.7628, 0.5182], ["O", 0.112, 0.754, 0.4843], ["Tb", 0.4822, 0.2042, 0.3592], ["O", 0.9874, 0.4484, 0.7464], ["O", 0.2244, 0.4232, 0.4251], ["Tb", 0.8742, 0.7626, 0.2741], ["Tb", 0.4038, 0.6568, 0.8195], ["O", 0.9925, 0.0723, 0.6085], ["O", 0.7309, 0.2097, 0.5425], ["O", 0.092, 0.8733, 0.3203], ["Tb", 0.6925, 0.6327, 0.721], ["Tb", 0.8114, 0.8819, 0.6375], ["O", 0.4692, 0.2116, 0.5735], ["O", 0.2783, 0.0938, 0.4816], ["O", 0.9984, 0.9284, 0.4436], ["O", 0.8162, 0.2205, 0.8234], ["Tb", 0.4569, 0.5331, 0.4355], ["O", 0.2985, 0.3268, 0.6152], ["O", 0.3073, 0.3714, 0.2692], ["Tb", 0.2374, 0.7684, 0.5636], ["O", 0.6695, 0.9614, 0.6107], ["Tb", 0.9176, 0.4601, 0.6165], ["Tb", 0.1434, 0.8755, 0.6744], ["O", 0.351, 0.7247, 0.7407], ["Tb", 0.8542, 0.4274, 0.2589], ["O", 0.4632, 0.5222, 0.5275], ["Tb", 0.1738, 0.738, 0.2893], ["O", 0.7361, 0.308, 0.6611], ["O", 0.224, 0.7274, 0.3779], ["O", 0.6282, 0.6688, 0.6291], ["O", 0.4205, 0.6152, 0.3487], ["O", 0.4518, 0.9293, 0.5448], ["O", 0.0922, 0.6613, 0.6469], ["O", 0.0704, 0.3802, 0.6318], ["O", 0.0492, 0.2149, 0.3467], ["O", 0.532, 0.5523, 0.7902], ["O", 0.3063, 0.6489, 0.5066], ["Tb", 0.5462, 0.5565, 0.2949], ["O", 0.5147, 0.8884, 0.8243], ["Tb", 0.0293, 0.625, 0.8043], ["Tb", 0.5819, 0.1151, 0.6202], ["O", 0.9852, 0.6571, 0.242], ["Tb", 0.5414, 0.4434, 0.6004], ["O", 0.927, 0.8248, 0.7005], ["O", 0.3465, 0.6588, 0.6167], ["O", 0.6593, 0.748, 0.2482], ["O", 0.1721, 0.5434, 0.8379], ["O", 0.6166, 0.2944, 0.4403], ["O", 0.5207, 0.4263, 0.3716], ["Tb", 0.1917, 0.5532, 0.6915], ["Tb", 0.1834, 0.9129, 0.4135], ["Tb", 0.872, 0.1112, 0.5381], ["Tb", 0.7186, 0.3108, 0.7486], ["O", 0.4288, 0.0062, 0.4055], ["O", 0.8765, 0.1089, 0.4451], ["Tb", 0.0605, 0.3274, 0.8009], ["Tb", 0.7218, 0.6406, 0.8519], ["O", 0.9559, 0.1195, 0.7497], ["O", 0.4263, 0.8403, 0.2792], ["Tb", 0.7282, 0.9845, 0.7849], ["Tb", 0.5036, 0.8235, 0.6735], ["Tb", 0.2015, 0.4391, 0.3335], ["O", 0.9216, 0.6442, 0.8811], ["Tb", 0.2238, 0.1277, 0.5642], ["O", 0.676, 0.8302, 0.7192], ["O", 0.3683, 0.1262, 0.2744], ["Tb", 0.4647, 0.8326, 0.3763], ["Tb", 0.0347, 0.9741, 0.778], ["H", 0.4123, 0.1331, 0.2391], ["H", 0.2979, 0.3688, 0.2292], ["H", 0.9397, 0.221, 0.2526], ["H", 0.4401, 0.7696, 0.2609], ["H", 0.9632, 0.6637, 0.9176], ["H", 0.5476, 0.6986, 0.9255], ["H", 0.208, 0.1941, 0.8656], ["H", 0.7751, 0.2208, 0.8586]]}, "structure_after_r2scan": {"lattice_angstrom": [[10.97, 0.0, 0.0], [-5.485, 9.5, 0.0], [0.0, 0.0, 24.101]], "sites_fractional": [["W", 0.1503, 0.7365, 0.0715], ["S", 0.8174, 0.403, 0.0059], ["S", 0.8176, 0.403, 0.1354], ["W", 0.3169, 0.0694, 0.0704], ["S", 0.985, 0.7376, 0.0065], ["S", 0.983, 0.7398, 0.1354], ["W", 0.151, 0.2364, 0.0691], ["S", 0.8162, 0.903, 0.0042], ["S", 0.8155, 0.9026, 0.1347], ["W", 0.317, 0.5704, 0.0698], ["S", 0.9839, 0.237, 0.0044], ["S", 0.9855, 0.2356, 0.1346], ["W", 0.4832, 0.9025, 0.0712], ["S", 0.1501, 0.571, 0.0052], ["S", 0.1517, 0.5699, 0.1361], ["W", 0.4852, 0.403, 0.0694], ["S", 0.1514, 0.0697, 0.0044], ["S", 0.1504, 0.0707, 0.1353], ["W", 0.6499, 0.7359, 0.0697], ["S", 0.3184, 0.4043, 0.0042], ["S", 0.3179, 0.4031, 0.1339], ["W", 0.8171, 0.0698, 0.0697], ["S", 0.4829, 0.738, 0.0056], ["S", 0.484, 0.7351, 0.1357], ["W", 0.6502, 0.2352, 0.0707], ["S", 0.3166, 0.9019, 0.0059], ["S", 0.3167, 0.9032, 0.1366], ["W", 0.8174, 0.5708, 0.0708], ["S", 0.4843, 0.2348, 0.005], ["S", 0.4837, 0.2367, 0.1354], ["W", 0.9836, 0.9049, 0.0697], ["S", 0.6527, 0.5701, 0.0046], ["S", 0.6495, 0.5698, 0.1352], ["W", 0.9853, 0.4035, 0.0704], ["S", 0.649, 0.0687, 0.0053], ["S", 0.6511, 0.0685, 0.136], ["O", 0.2083, 0.0849, 0.7152], ["Tb", 0.1054, 0.2025, 0.6769], ["O", 0.8538, 0.1857, 0.2593], ["O", 0.0702, 0.4824, 0.2998], ["O", 0.9148, 0.4108, 0.4154], ["Tb", 0.1327, 0.5508, 0.4507], ["O", 0.5514, 0.6552, 0.8961], ["O", 0.3733, 0.9213, 0.6662], ["Tb", 0.5395, 0.7424, 0.5433], ["Tb", 0.7587, 0.4874, 0.3788], ["O", 0.7373, 0.5025, 0.2794], ["O", 0.2566, 0.1123, 0.3745], ["Tb", 0.3911, 0.2955, 0.7554], ["O", 0.7947, 0.5286, 0.7849], ["Tb", 0.8515, 0.1964, 0.3711], ["Tb", 0.2296, 0.4281, 0.5608], ["O", 0.0182, 0.4441, 0.5318], ["O", 0.4958, 0.1827, 0.7865], ["O", 0.7913, 0.8534, 0.5309], ["O", 0.1554, 0.8272, 0.7768], ["O", 0.8247, 0.8288, 0.8227], ["O", 0.1172, 0.2107, 0.5219], ["Tb", 0.4106, 0.9531, 0.7705], ["O", 0.1126, 0.8737, 0.5856], ["O", 0.717, 0.2745, 0.3289], ["Tb", 0.1222, 0.1533, 0.4357], ["O", 0.9389, 0.9667, 0.2591], ["Tb", 0.7891, 0.8486, 0.4191], ["Tb", 0.7281, 0.9387, 0.2648], ["O", 0.5652, 0.7447, 0.4478], ["Tb", 0.4893, 0.0933, 0.4945], ["O", 0.229, 0.379, 0.7429], ["O", 0.7682, 0.5938, 0.457], ["O", 0.8004, 0.5242, 0.5684], ["O", 0.5651, 0.396, 0.6972], ["O", 0.616, 0.0374, 0.7265], ["Tb", 0.7988, 0.3917, 0.4963], ["Tb", 0.1558, 0.0804, 0.2962], ["O", 0.1751, 0.1752, 0.8318], ["O", 0.7611, 0.6975, 0.3493], ["O", 0.7028, 0.9548, 0.353], ["Tb", 0.9212, 0.7421, 0.5195], ["O", 0.1082, 0.7274, 0.4856], ["Tb", 0.4891, 0.1822, 0.3594], ["O", 0.9865, 0.4305, 0.7494], ["O", 0.2357, 0.4054, 0.4259], ["Tb", 0.8841, 0.7419, 0.2706], ["Tb", 0.4023, 0.6369, 0.8212], ["O", 0.9965, 0.0572, 0.6101], ["O", 0.728, 0.1908, 0.5422], ["O", 0.0938, 0.8488, 0.32], ["Tb", 0.6946, 0.6173, 0.724], ["Tb", 0.8145, 0.8644, 0.6386], ["O", 0.4687, 0.1917, 0.5752], ["O", 0.2782, 0.0715, 0.4831], ["O", 0.0024, 0.9067, 0.4438], ["O", 0.8118, 0.2047, 0.8243], ["Tb", 0.4723, 0.5122, 0.4374], ["O", 0.3025, 0.3087, 0.6193], ["O", 0.3129, 0.3462, 0.2693], ["Tb", 0.2403, 0.7518, 0.5665], ["O", 0.6726, 0.9442, 0.6115], ["Tb", 0.9194, 0.4393, 0.6162], ["Tb", 0.1423, 0.8567, 0.6762], ["O", 0.3529, 0.7108, 0.7438], ["Tb", 0.8653, 0.4071, 0.2586], ["O", 0.4648, 0.5014, 0.5299], ["Tb", 0.1851, 0.7226, 0.2893], ["O", 0.7375, 0.2901, 0.6616], ["O", 0.23, 0.707, 0.3783], ["O", 0.6293, 0.6495, 0.6312], ["O", 0.4323, 0.5982, 0.3479], ["O", 0.4552, 0.9104, 0.546], ["O", 0.0892, 0.6413, 0.6485], ["O", 0.0739, 0.3636, 0.6337], ["O", 0.0553, 0.1959, 0.3464], ["O", 0.5309, 0.532, 0.7944], ["O", 0.3082, 0.631, 0.5092], ["Tb", 0.5549, 0.5369, 0.2935], ["O", 0.5151, 0.8713, 0.8284], ["Tb", 0.0278, 0.6065, 0.8072], ["Tb", 0.5816, 0.095, 0.622], ["O", 0.0013, 0.6378, 0.2349], ["Tb", 0.5426, 0.4229, 0.6031], ["O", 0.9262, 0.8072, 0.7045], ["O", 0.3449, 0.6388, 0.6188], ["O", 0.6658, 0.7254, 0.2415], ["O", 0.1716, 0.5273, 0.8414], ["O", 0.6195, 0.2758, 0.4394], ["O", 0.5282, 0.4052, 0.3692], ["Tb", 0.1903, 0.5366, 0.6946], ["Tb", 0.1874, 0.8906, 0.4149], ["Tb", 0.8755, 0.0952, 0.539], ["Tb", 0.7158, 0.2973, 0.7496], ["O", 0.4334, 0.9859, 0.4075], ["O", 0.8826, 0.0894, 0.4455], ["Tb", 0.058, 0.3092, 0.8047], ["Tb", 0.7191, 0.6217, 0.8548], ["O", 0.9567, 0.1019, 0.7526], ["O", 0.4369, 0.8187, 0.2787], ["Tb", 0.7278, 0.9687, 0.7864], ["Tb", 0.5041, 0.8048, 0.6745], ["Tb", 0.2116, 0.4214, 0.3352], ["O", 0.9163, 0.6177, 0.8855], ["Tb", 0.2245, 0.1078, 0.5668], ["O", 0.6781, 0.8141, 0.7212], ["O", 0.3669, 0.0898, 0.2739], ["Tb", 0.4707, 0.8119, 0.3795], ["Tb", 0.0354, 0.9558, 0.7807], ["H", 0.4176, 0.108, 0.2396], ["H", 0.2975, 0.3538, 0.2302], ["H", 0.9441, 0.1925, 0.2531], ["H", 0.4474, 0.7401, 0.2667], ["H", 0.9697, 0.6582, 0.9188], ["H", 0.5803, 0.7481, 0.9102], ["H", 0.2106, 0.1744, 0.8682], ["H", 0.7624, 0.1997, 0.8581]]}, "definitions": "The barrier for holes is the channel's valence edge less the insulator's, and that for electrons is the insulator's conduction edge less the channel's. By our own rule, the glass's valence edge passes over one filled level for every 20 anions, which in oxides usually puts it 0.2 to 0.7 eV under the highest, and with nitrogen can put it further. Its conduction edge passes over up to as many empty levels that are spread over fewer than ten atoms.", "run_times": ["r²SCAN and HSE06 on the channel in our DFT code, 2 runs (3 to 12 atoms): 22 to 28 s each on 16 vCPUs (AMD EPYC, Intel Xeon).", "melt, quench and vibrations of the glass with PET-MAD, 6 runs (95 atoms): 2,027 to 2,539 s each on 4 vCPUs (AMD EPYC).", "r²SCAN relaxation of the glass in our DFT code, 6 runs (95 atoms): 109 to 561 s each on 16 vCPUs (AMD EPYC, Intel Xeon).", "levels of the glass in our DFT code, once with HSE06 and twice with dielectric-dependent PBE0, 6 runs (95 atoms): 208 to 405 s each on 16 vCPUs (AMD EPYC).", "melt and quench of the film with PET-MAD, 16 runs (117 atoms): 1,512 to 6,710 s each on 4 vCPUs (AMD EPYC).", "relaxation of the sheet on the film with PET-MAD and D3, 16 runs (153 atoms): 226 to 657 s each on 4 vCPUs (AMD EPYC, Intel Xeon).", "r²SCAN+rVV10 relaxation of the stack in our DFT code, 16 runs (153 atoms): 69 to 399 s each on 16 vCPUs (AMD EPYC, Intel Xeon)."]}